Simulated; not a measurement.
{"material": "amorphous SiO₂/largely crystalline HfO₂ with an oxide layer of 50% Al and 50% P", "family": "dipole layers between amorphous silica and largely crystalline hafnia", "design": {"dopant": "P", "codopant": "Al", "share": 50}, "added_cations_1e14_per_cm2": {"Al": 3.63, "P": 3.63}, "method": "Learned potentials made this structure. NEP89 quenched the two films, and PET-MAD relaxed them, and then, with every mass set to 25 u, melted the middle of the stack at 5000 K, held it at 3200 K for 4.5 ps, cooled it to 1400 K in 9 ps and then to 100 K, and relaxed it. r²SCAN at 500 eV (PAW, Γ point, dipole correction) then relaxed it for up to 12 steps, towards 0.12 eV/Å. Atoms tagged 0 stayed where the potentials put them, and those tagged 2 moved as one body. The undoped stacks' and crystalline oxides' values were calculated beforehand in the DFT code, with the same PAW files. A threshold shift is the vacuum step of a blank, which is the same stack with a layer of HfO₂, less this stack's. In trials with P alone, no chain of bonds joined the silica to the hafnia in 3 of 16 cells. The shift of such a cell is that of two separate faces with the oxide between them, and not of a bonded gate stack.", "check_against_measurements": "This method missed its check: for six elements, differences between mean shifts were 0.32 V off, where 0.25 was allowed and predicting no change gives 0.44. That supports a large change's direction, and not its size. The other quantities are unchecked. Measured with Al alone, in other stacks: +40 mV for each 10¹⁴/cm² (Suarez-Segovia et al., IEEE Electron Device Letters), and +0.12 V for 0.56 nm of its oxide (Zheng et al., IEEE Transactions on Electron Devices, 2022). No measured shift was compared for P.", "limits": "There is no silicon channel, gate metal or fixed charge, and the layer was put at the interface by hand. The potentials have no explicit long-range electrostatics. PET-MAD's energies favour large dipoles more than r²SCAN's do, so it probably exaggerates differences between layers. The slab's free faces can set its gap. The melt's height is fixed by an assumed volume for each oxide, which the added thickness mostly repeats.", "note": "This is one small glass. Its step scatters from glass to glass by 0.6 to 1.2 V, depending on the layer, so only the mean of many is a prediction. A state's shares are as the DFT code divides it among the atoms, and another division would give other shares.", "zero_of_the_shifts": "The blank only adds HfO₂ to HfO₂, which should shift nothing, yet its vacuum step lies 0.26 ± 0.05 V from that of the stack with no layer, for an unknown cause. So the zero of these shifts is unsure by about that much, and those from the blank were mostly more negative than the measured ones. This layer's mean shift is negative from the blank and positive from the stack with no layer, so the calculation doesn't show which way it moves a threshold.", "threshold_shift_of_all_cells_V": {"mean": -0.025, "standard_error": 0.11, "cells": 124, "mean_from_the_stack_with_no_layer": 0.246}, "r2SCAN": {"vacuum_step_hafnia_less_silica_eV": -0.962, "slab_gap_eV": 3.91, "highest_filled_state_shares": {"Si": 0.0, "O": 0.94, "Hf": 0.05, "Al": 0.0, "P": 0.0}, "lowest_empty_state_shares": {"Si": 0.0, "O": 0.39, "Hf": 0.61, "Al": 0.0, "P": 0.0}, "threshold_shift_V": -0.639, "largest_force_left_eV_per_angstrom": 0.056, "dopants": {"Al": {"effective_coordination_number": 4.42, "oxygen_bond_angstrom": 1.828, "share_of_its_oxygens_on_Si": 0.06, "share_of_its_oxygens_on_Hf": 0.89}, "P": {"effective_coordination_number": 3.89, "oxygen_bond_angstrom": 1.534, "share_of_its_oxygens_on_Si": 0.2, "share_of_its_oxygens_on_Hf": 0.67}}, "Si_O_Si_bridges": 46, "oxygens_on_one_Si": 4, "O_O_bonds": 0}, "structure_from_the_learned_potentials": {"cell_angstrom": [10.5, 10.5, 29.0], "elements": "Si Si Si Si O Si O O O O O O O O Si O Si O O O O Si Si O Si O Si Si O Si O Si O O Si O O Si Si O Si O O O Si O Si O O O O O O O O Si O O O Si O O O O O O Si O O O Si O O O O Hf Hf Hf O O Hf O Hf O Hf O O Hf O O Hf Hf O O Hf Hf O O Hf Hf O O O O Hf O O Hf O Hf O O Hf O O O O O O O Hf O O O O Hf Hf O O O O O Hf Hf O O O O O O O O Hf Hf Al O O O O P O O O P O O Al P Al O P Al O O O O O O", "tags": "101101010100101010011001100100000010100100011100110111110010110101011110122222222111122111122121111111221112212121212212111211212211122212122222111111111111111111111111", "positions_angstrom": [[4.166, 10.303, 13.235], [0.029, 0.477, 6.039], [4.312, 1.157, 10.706], [1.407, 1.027, 9.683], [0.359, 4.674, 5.4], [9.335, 2.461, 10.815], [9.82, 3.483, 7.422], [8.629, 1.156, 11.519], [0.684, 6.24, 7.61], [4.925, 10.395, 9.89], [0.181, 1.954, 5.388], [3.672, 9.9, 7.692], [10.254, 7.544, 9.811], [10.15, 7.222, 5.411], [4.548, 3.856, 9.371], [7.643, 7.976, 5.489], [10.31, 6.152, 8.962], [6.54, 6.491, 7.287], [8.519, 3.264, 5.119], [3.015, 8.522, 9.931], [1.382, 8.071, 11.903], [5.299, 6.483, 8.299], [2.772, 0.63, 7.09], [3.967, 4.288, 13.093], [8.423, 10.063, 11.222], [7.267, 3.893, 7.342], [9.726, 9.904, 8.56], [3.081, 4.929, 11.852], [4.418, 3.445, 7.791], [9.18, 8.419, 5.916], [9.658, 9.838, 5.24], [4.358, 3.107, 6.22], [4.987, 6.878, 5.208], [2.139, 1.494, 8.318], [0.111, 4.926, 11.618], [1.559, 10.446, 6.248], [3.818, 8.979, 12.38], [0.732, 6.16, 5.98], [6.57, 6.749, 5.699], [5.273, 7.989, 8.895], [3.713, 6.039, 5.871], [9.44, 8.628, 7.535], [3.912, 6.239, 7.475], [5.039, 2.475, 10.09], [4.214, 9.199, 9.067], [3.456, 6.493, 11.673], [8.556, 4.02, 8.296], [9.779, 0.637, 7.484], [4.655, 1.023, 12.27], [9.931, 6.334, 12.095], [2.232, 6.563, 5.478], [0.281, 2.033, 10.224], [5.442, 5.241, 9.359], [9.525, 9.058, 11.842], [8.419, 3.09, 9.623], [10.384, 7.759, 11.433], [7.074, 5.351, 5.048], [8.817, 5.601, 8.619], [9.627, 3.66, 11.878], [9.993, 3.36, 5.811], [0.435, 5.075, 10.016], [2.669, 1.011, 10.7], [3.708, 4.437, 5.523], [0.622, 10.104, 9.408], [3.584, 1.677, 6.131], [1.547, 4.712, 12.319], [7.146, 3.866, 5.717], [3.314, 4.231, 10.394], [5.601, 9.919, 13.976], [8.47, 9.941, 9.603], [2.926, 8.009, 11.472], [5.812, 2.971, 5.487], [4.634, 7.418, 15.984], [0.738, 6.719, 23.899], [7.742, 6.718, 23.892], [4.241, 0.1, 22.421], [5.991, 2.764, 23.522], [7.741, 0.102, 22.423], [5.991, 4.235, 22.129], [9.493, 6.763, 21.936], [9.49, 2.764, 23.528], [7.544, 9.351, 16.445], [4.276, 9.86, 18.28], [6.06, 8.658, 18.2], [0.639, 10.069, 17.196], [5.992, 6.762, 21.936], [9.492, 4.235, 22.137], [5.921, 1.883, 19.899], [5.07, 3.576, 15.265], [5.17, 3.24, 18.309], [6.49, 7.487, 16.463], [7.742, 5.35, 22.418], [7.737, 3.912, 23.949], [0.676, 5.556, 20.31], [0.741, 5.352, 22.424], [9.75, 7.213, 19.867], [4.206, 5.558, 20.111], [4.43, 8.148, 20.175], [2.628, 7.029, 16.434], [2.518, 1.528, 19.856], [4.222, 0.89, 16.708], [3.263, 8.091, 18.051], [2.488, 1.515, 21.939], [2.49, 9.488, 22.138], [8.06, 4.463, 18.554], [0.673, 0.925, 20.328], [3.151, 5.295, 15.262], [0.739, 0.102, 22.424], [5.993, 1.512, 21.938], [6.185, 7.158, 19.768], [2.487, 6.766, 21.94], [2.132, 5.838, 18.152], [4.241, 5.35, 22.42], [4.177, 2.798, 20.508], [4.243, 6.717, 23.894], [6.279, 0.725, 18.22], [9.49, 9.486, 22.132], [4.242, 3.91, 23.947], [4.331, 0.358, 20.096], [5.992, 9.484, 22.132], [5.933, 2.286, 16.639], [7.485, 3.456, 17.031], [7.781, 5.705, 20.273], [0.74, 1.469, 23.899], [1.679, 8.759, 16.161], [9.349, 1.634, 19.789], [2.491, 2.764, 23.524], [7.641, 2.955, 19.846], [7.739, 9.16, 23.949], [0.738, 9.162, 23.95], [0.916, 8.173, 19.971], [9.253, 0.176, 18.404], [2.688, 7.15, 19.781], [2.49, 8.014, 23.526], [4.242, 9.159, 23.948], [0.741, 3.912, 23.952], [9.734, 5.79, 18.128], [7.741, 1.469, 23.898], [2.336, 10.493, 18.545], [4.24, 1.468, 23.893], [2.491, 4.236, 22.135], [9.49, 1.515, 21.942], [5.991, 8.012, 23.522], [9.49, 8.013, 23.522], [2.813, 1.254, 15.602], [8.074, 9.948, 14.035], [8.474, 6.671, 16.117], [7.985, 8.302, 19.702], [7.619, 0.402, 20.32], [3.719, 4.032, 14.653], [2.779, 2.852, 14.813], [0.51, 6.389, 16.024], [9.937, 8.098, 17.649], [9.808, 6.798, 16.82], [6.586, 6.109, 18.015], [7.355, 1.188, 15.61], [0.893, 4.581, 18.827], [6.84, 9.143, 13.482], [7.595, 9.878, 18.719], [7.033, 9.433, 11.941], [8.192, 10.43, 15.556], [3.908, 4.032, 19.282], [3.065, 0.173, 14.269], [2.245, 3.367, 18.96], [9.972, 3.406, 18.872], [9.661, 0.007, 15.752], [6.833, 7.772, 14.053], [1.344, 1.18, 16.464]]}, "structure_after_r2SCAN": {"cell_angstrom": [10.5, 10.5, 29.0], "elements": "Si Si Si Si O Si O O O O O O O O Si O Si O O O O Si Si O Si O Si Si O Si O Si O O Si O O Si Si O Si O O O Si O Si O O O O O O O O Si O O O Si O O O O O O Si O O O Si O O O O Hf Hf Hf O O Hf O Hf O Hf O O Hf O O Hf Hf O O Hf Hf O O Hf Hf O O O O Hf O O Hf O Hf O O Hf O O O O O O O Hf O O O O Hf Hf O O O O O Hf Hf O O O O O O O O Hf Hf Al O O O O P O O O P O O Al P Al O P Al O O O O O O", "tags": "101101010100101010011001100100000010100100011100110111110010110101011110122222222111122111122121111111221112212121212212111211212211122212122222111111111111111111111111", "positions_angstrom": [[4.248, 10.451, 13.246], [0.029, 0.477, 6.039], [4.37, 1.185, 10.659], [1.436, 1.032, 9.695], [0.359, 4.674, 5.4], [9.404, 2.514, 10.814], [9.82, 3.483, 7.422], [8.713, 1.203, 11.5], [0.684, 6.24, 7.61], [5.009, 10.447, 9.826], [0.181, 1.954, 5.388], [3.672, 9.9, 7.692], [10.287, 7.565, 9.798], [10.15, 7.222, 5.411], [4.558, 3.89, 9.352], [7.643, 7.976, 5.489], [10.311, 6.161, 8.963], [6.54, 6.491, 7.287], [8.519, 3.264, 5.119], [3.05, 8.671, 9.981], [1.407, 8.144, 11.913], [5.299, 6.483, 8.299], [2.772, 0.63, 7.09], [4.118, 4.486, 12.971], [8.473, 10.127, 11.2], [7.267, 3.893, 7.342], [9.726, 9.904, 8.56], [3.141, 5.055, 11.784], [4.418, 3.445, 7.791], [9.18, 8.419, 5.916], [9.658, 9.838, 5.24], [4.358, 3.107, 6.22], [4.987, 6.878, 5.208], [2.139, 1.494, 8.318], [0.168, 4.974, 11.619], [1.559, 10.446, 6.248], [3.812, 9.082, 12.489], [0.732, 6.16, 5.98], [6.57, 6.749, 5.699], [5.263, 7.991, 8.891], [3.713, 6.039, 5.871], [9.44, 8.628, 7.535], [3.912, 6.239, 7.475], [5.056, 2.528, 10.072], [4.254, 9.239, 9.063], [3.501, 6.619, 11.587], [8.556, 4.02, 8.296], [9.779, 0.637, 7.484], [4.781, 1.068, 12.197], [9.976, 6.377, 12.086], [2.232, 6.563, 5.478], [0.346, 2.081, 10.22], [5.484, 5.248, 9.344], [9.544, 9.088, 11.812], [8.452, 3.112, 9.635], [10.422, 7.799, 11.422], [7.074, 5.351, 5.048], [8.817, 5.601, 8.619], [9.702, 3.699, 11.887], [9.993, 3.36, 5.811], [0.45, 5.091, 10.007], [2.726, 1.011, 10.682], [3.708, 4.437, 5.523], [0.615, 10.126, 9.422], [3.584, 1.677, 6.131], [1.624, 4.814, 12.293], [7.146, 3.866, 5.717], [3.321, 4.316, 10.339], [5.69, 10.087, 13.999], [8.466, 9.967, 9.587], [2.958, 8.135, 11.508], [5.812, 2.971, 5.487], [4.903, 7.764, 15.857], [1.023, 7.275, 23.742], [8.027, 7.275, 23.735], [4.526, 0.656, 22.264], [6.275, 3.321, 23.365], [8.026, 0.658, 22.266], [6.276, 4.791, 21.972], [9.778, 7.32, 21.779], [9.775, 3.32, 23.371], [7.831, 9.789, 16.385], [4.529, 10.299, 18.191], [6.291, 9.108, 18.061], [0.893, 10.48, 17.121], [6.277, 7.319, 21.779], [9.776, 4.792, 21.981], [6.194, 2.387, 19.745], [5.309, 3.96, 15.121], [5.428, 3.7, 18.147], [6.74, 7.893, 16.364], [8.026, 5.906, 22.262], [8.022, 4.468, 23.792], [0.97, 6.079, 20.147], [1.026, 5.908, 22.267], [9.993, 7.708, 19.694], [4.499, 6.083, 19.938], [4.663, 8.691, 20.03], [2.894, 7.465, 16.289], [2.802, 2.036, 19.696], [4.476, 1.307, 16.607], [3.548, 8.527, 17.896], [2.772, 2.072, 21.782], [2.775, 10.044, 21.981], [8.317, 4.951, 18.403], [0.955, 1.451, 20.167], [3.392, 5.689, 15.076], [1.024, 0.658, 22.268], [6.278, 2.068, 21.782], [6.419, 7.663, 19.633], [2.772, 7.322, 21.784], [2.388, 6.312, 17.993], [4.526, 5.907, 22.263], [4.464, 3.33, 20.366], [4.527, 7.273, 23.737], [6.579, 1.206, 18.07], [9.775, 10.043, 21.976], [4.526, 4.466, 23.79], [4.617, 0.888, 19.96], [6.276, 10.04, 21.975], [6.229, 2.722, 16.503], [7.742, 3.933, 16.88], [8.091, 6.239, 20.118], [1.025, 2.026, 23.742], [1.953, 9.201, 16.066], [9.628, 2.134, 19.635], [2.776, 3.32, 23.368], [7.913, 3.467, 19.699], [8.024, 9.717, 23.792], [1.022, 9.718, 23.793], [1.159, 8.689, 19.766], [9.537, 0.659, 18.248], [2.927, 7.648, 19.623], [2.774, 8.571, 23.369], [4.526, 9.715, 23.791], [1.026, 4.468, 23.795], [10.036, 6.226, 17.972], [8.026, 2.025, 23.741], [2.606, 10.919, 18.463], [4.525, 2.024, 23.736], [2.776, 4.793, 21.978], [9.775, 2.071, 21.785], [6.276, 8.569, 23.365], [9.775, 8.569, 23.365], [3.036, 1.63, 15.56], [8.18, 10.293, 13.942], [8.726, 7.058, 16.0], [8.244, 8.812, 19.527], [7.901, 0.913, 20.157], [3.932, 4.378, 14.555], [2.982, 3.23, 14.815], [0.766, 6.84, 15.842], [10.177, 8.529, 17.485], [10.074, 7.222, 16.661], [6.826, 6.549, 17.915], [7.67, 1.609, 15.488], [1.152, 5.074, 18.672], [6.971, 9.4, 13.492], [7.874, 10.373, 18.542], [7.073, 9.578, 11.938], [8.467, 10.826, 15.432], [4.192, 4.54, 19.128], [3.2, 0.51, 14.244], [2.519, 3.879, 18.826], [10.247, 3.889, 18.741], [9.946, 0.345, 15.542], [7.081, 8.046, 14.087], [1.564, 1.614, 16.43]]}, "run_times": ["melt and quench of 2 cells with the learned potential PET-MAD, 64 runs (168 atoms): 2,604 to 7,128 s each on 4 vCPUs (AMD EPYC, Intel Xeon).", "r²SCAN relaxation, 127 runs (168 atoms): 114 to 1,436 s each on 16 vCPUs (AMD EPYC, Intel Xeon).", "HSE06 single point, 4 runs (168 atoms): 409 to 771 s each on 16 vCPUs (AMD EPYC, Intel Xeon)."]}